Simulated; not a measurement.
{"formula": "Ba2TaN3", "space_group": "Cmce", "property": "relaxed structure and formation energy", "method": {"name": "r²SCAN", "program": "dft", "known_error": "On compounds other than oxides and halides in our tests, it missed measured formation enthalpies by 0.06 eV per atom and volumes by 1.6% on average. Its competing phases and elements may have used any of our builds. Put on one zero, their energies agreed within 0.13 meV per atom in nine of ten, but about one magnetic run in fifty ended in another state."}, "notes": ["A learned potential took the relaxation's first steps, and DFT finished it. No distortion of lower symmetry was looked for, except any that an order of spins or orbitals brings, so the crystal may be unstable against one.", "The values with spin–orbit coupling rest on a further run, with no atom moved. All the others leave it out.", "The hull is built from a list of measured and predicted phases of these elements, in the same method. Most of those were relaxed by a learned potential and then loosely by DFT, which in a few left the potential's cell as it was.", "In our tests the cohesive energies of 22 transition metals missed by 0.4 eV per atom on average, and a compound carries its elements' errors in proportion.", "A label such as Ba1 counts that element's sites, in the structure's order.", "The formation energy is relative to bcc Ba, bcc Ta and N₂ molecules.", "One of its competing phases is an azide, and r²SCAN makes azides too stable beside N₂. In our tests without dispersion, 11 metal azides all came out below their measured formation enthalpies (Gray and Waddington, 1956, Proc. R. Soc. Lond. A 235, 106), by 0.5 to 1.1 eV for each N₃ group. So an azide can seem stable though the real one would release energy by giving off N₂.", "The gap in r²SCAN is typically 20 to 30% too narrow, by our tests."], "caution": "Some of these results are doubtful; see the notes after them.", "structure": {"cell": {"a": 6.17, "b": 11.915, "c": 13.298}, "sites": [["Ba", "8f", 0, 0.0541, 0.1401], ["Ba", "8f", 0, 0.1346, 0.5777], ["Ta", "8f", 0, 0.2474, 0.3351], ["N", "8e", 0.25, 0.2846, 0.25], ["N", "8f", 0, 0.0909, 0.3701], ["N", "8f", 0, 0.1579, 0.9514]], "relaxed_in": "r²SCAN", "before_relaxation": {"source": "a guess, made by putting other elements into another crystal's structure, and relaxing or resizing it with learned potentials", "space_group": "Cmce", "cell": {"a": 6.164, "b": 11.88, "c": 13.292}, "sites": [["Ba", "8f", 0, 0.0545, 0.14], ["Ba", "8f", 0, 0.1348, 0.5774], ["Ta", "8f", 0, 0.2468, 0.3354], ["N", "8e", 0.25, 0.2819, 0.25], ["N", "8f", 0, 0.0898, 0.3711], ["N", "8f", 0, 0.1576, 0.9514]]}}, "values": {"formation_energy_eV_per_atom": -1.317, "energy_above_hull_meV_per_atom": 0, "cohesive_energy_eV_per_atom": 5.72, "band_gap_eV": 2.28, "gap_is_direct": false, "least_direct_gap_eV": 2.33, "density_g_per_cm3": 6.76, "volume_Å3_per_atom": 20.37, "magnetic_order": "none", "formation_energy_with_spin_orbit_eV_per_atom": -1.316, "band_gap_with_spin_orbit_eV": 2.29, "least_direct_gap_with_spin_orbit_eV": 2.31, "dimensions_of_bonding": 3, "is_polar": false, "nearest_neighbours_Å": {"Ta–N": 1.91, "Ba–N": 2.77}, "neighbours": {"Ba1": "7 N at 2.80 to 3.47 Å and 1 Ta at 3.47 Å [2 more N at 3.85 Å]", "Ba2": "7 N at 2.77 to 3.12 Å", "Ta": "4 N (1 at 1.91, 1 at 1.92 and 2 at 1.96 Å) [TaN₄ tetrahedron, angles 104 to 112°]", "N1": "2 Ta at 1.96 Å (154° apart) and 4 Ba (2 at 2.92 and 2 at 3.47 Å)", "N2": "1 Ta at 1.92 Å and 5 Ba at 2.77 to 3.12 Å", "N3": "1 Ta at 1.91 Å and 5 Ba (2 at 2.80, 1 at 2.99 and 2 at 3.12 Å)"}, "shortest_distances_of_other_pairs_Å": {"Ba–Ba": 3.8, "Ta–Ta": 3.83}, "lowest_mixture_of_other_formulas": [{"formula": "Ba3TaN3", "space_group": "P6_3/m", "share_of_atoms": 0.389, "formation_energy_eV_per_atom": -0.968, "structure_is_from": "the Materials Project"}, {"formula": "Ba9Ta2(N3)N9", "space_group": "P-1", "share_of_atoms": 0.319, "formation_energy_eV_per_atom": -0.959, "structure_is_from": "the Materials Project"}, {"formula": "BaTa2N4", "space_group": "Pa-3", "share_of_atoms": 0.292, "formation_energy_eV_per_atom": -1.309, "structure_is_from": "the Materials Project"}], "energy_above_that_mixture_meV_per_atom": -252}, "notes_on_the_results": {"notes": ["Through its 7 N, Ba1 shares faces with 3 Ba and 1 Ta, edges with 5 Ba and 2 Ta, and corners with 7 Ba and 2 Ta. Through its 7 N, Ba2 shares a face with 1 Ba, edges with 7 Ba and 4 Ta, and corners with 9 Ba and 1 Ta. Through its 4 N, Ta shares a face with 1 Ba, edges with 6 Ba, and corners with 3 Ba and 2 Ta (Ta–N–Ta 154°).", "Another structure of this formula, one from the Materials Project in space group C2/c, lies 4 meV per atom below the crystal, which counts as a tie, and has nearly the same volume.", "The relaxed crystal is itself among the listed phases, one built by analogy with a form of Ba₂VN₃.", "No moments survive from a start with parallel spins.", "The band gap is indirect, from Γ to the zone-boundary point k = (0, 1, 0). The least direct gap lies at the zone-boundary point k = (0, 1, 0). Here k is in the reciprocal axes of the conventional cell."]}, "run_times": {"relaxation_and_ground_state": ["The learned potential PET-MAD, first guess at the structure, which DFT may not use (24 atoms): 16 s on 4 vCPUs (AMD EPYC).", "r²SCAN single point, 2 runs (24 atoms): 13 s (16 k-points) and 29 s (24 k-points, spin-polarised) on 4 vCPUs (AMD EPYC).", "r²SCAN single point (24 atoms, 108 k-points): 12 s on 16 vCPUs (AMD EPYC).", "r²SCAN relaxation (24 atoms, 24 k-points, 5 steps): 11 s on 16 vCPUs (AMD EPYC).", "r²SCAN single point with band energies (24 atoms, 24 k-points, bands at 40 k-points): 13 s on 16 vCPUs (AMD EPYC).", "r²SCAN single point with band energies (24 atoms, 24 k-points, bands at 8 k-points): 18 s on 4 vCPUs (AMD EPYC).", "r²SCAN+SOC single point with band energies (24 atoms, 16 k-points, bands at 10 k-points): 15 s on 16 vCPUs (AMD EPYC).", "Together these used 19 vCPU-minutes."]}}